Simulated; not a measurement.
{"formula": "CsInSnBr6", "space_group": "P312", "property": "refractive index and optical absorption", "method": {"name": "r²SCAN+rVV10 by independent particles, moved to HSE06's gap, without excitons, local fields, phonons or spin–orbit coupling", "program": "dft", "known_error": "In our tests on 54 crystals with direct gaps over 1.2 eV, it missed the refractive index measured below the gap by 3% on average, while Abbe numbers were about a quarter too high, and absorption near the edge was often only half the measured."}, "notes": ["The onsets share the error of HSE06's gap. In our tests on 31 oxides and halides of Zn, Cd, Ga, In, Ge, Sn or Sb, HSE06's gap was nearly always narrower than the measured one, by 0.55 eV on average.", "Coordinates of k are in the reciprocal axes of the conventional cell.", "The remaining notes are on the crystal's structure and ground state.", "The gap of a halide in r²SCAN+rVV10 is typically 25 to 35% too narrow, by our tests."], "values": {"refractive_index_at_long_wavelengths": 1.88, "electronic_permittivity": 3.54, "refractive_index_at_589_nm": 1.95, "refractive_index_at_589_nm_by_polarisation": {"across c": 1.97, "along c": 1.92}, "birefringence_at_long_wavelengths": 0.041, "birefringence_at_589_nm": 0.049, "abbe_number": 17, "onset_of_direct_absorption_at_1_per_μm_eV": 3.17, "onset_above_band_gap_eV": 0.24, "onset_of_direct_absorption_at_10_per_μm_eV": 4.4, "direct_absorption_at_589_nm_per_μm": 0, "efficiency_of_an_ideal_solar_cell_0.5_μm_thick_by_direct_absorption_percent": 0.7}, "structure": {"cell": {"a": 7.374, "c": 7.767}, "sites": [["Cs", "1a", 0, 0, 0], ["In", "1d", "1/3", "2/3", 0.5], ["Sn", "1f", "2/3", "1/3", 0.5], ["Br", "6l", 0.0291, 0.3828, 0.2949]], "relaxed_in": "r²SCAN+rVV10", "starting_structure": "a calculated one from the Alexandria database"}, "ground_state": {"method": "r²SCAN+rVV10", "program": "dft", "energy_above_hull_meV_per_atom": 70, "magnetic_order": "none"}, "notes_on_the_results": {"notes": ["Every transition is moved up by 0.59 eV, which makes the least direct gap 3.17 eV, as in HSE06. The band gap in HSE06 is 2.93 eV, and without phonons nothing is absorbed between the two.", "The transition across r²SCAN+rVV10's least direct gap, at a point near k = (0.13, 0.07, 0), is weak: its Kane energy 2|p|²/m is 0.09 eV, as a mean over polarisations (0.13 across c and 0.00 along c). The first transition at that point whose mean Kane energy is 1 eV or more lies 1.36 eV higher.", "The polarisations' onsets lie close together: their spread, from where one reaches 1 per μm to where all do, is 0.05 eV.", "Up to 10 eV, the mean ε₂, smoothed by 0.1 eV, has peaks of 5.6 at 4.9 eV, 6.7 at 6.5 eV and 4.1 at 8.4 eV.", "Sunlight (AM1.5G) offers 2.3 mA/cm² above the band gap of 2.93 eV, of which a film 500 nm thick on a mirror, with no reflection at its front, absorbs 0.3 by direct transitions. With only the radiative loss of a perfect absorber with that gap, a film's efficiency would be 0.7%.", "Spin–orbit coupling, which is left out, narrows the band gap by 0.06 eV, but hardly changes the least direct one."]}, "run_times": {"this_property": ["HSE06 single point with band energies (9 atoms, 3×3×3 k-mesh, bands at 6 k-points): 44 s on 16 vCPUs (Intel Xeon).", "r²SCAN+rVV10 single point with independent-particle optics (9 atoms, 4×4×4 k-mesh, 101 bands, k·p interpolation between the k-points): 82 s on 4 vCPUs (Intel Xeon).", "r²SCAN+rVV10 single point with independent-particle optics (9 atoms, 4×4×4 k-mesh, 1 k-point for the optics, 24 empty bands): 37 s on 4 vCPUs (Intel Xeon).", "Together these used 20 vCPU-minutes."]}}